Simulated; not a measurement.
{"formula": "Mg3ZnS4", "space_group": "P-43m", "property": "point defect", "of": {"defect": "S vacancy"}, "method": {"name": "HSE06 supercell at one k-point, with the atoms held where r²SCAN left them after a search in PBEsol, and corrected for its size", "program": "VASP 6.6.1, with our DFT code for the band gap and the permittivities, and pydefect 0.10.1 for the correction", "known_error": "Seven anion vacancies' levels were 0.5 eV from measured ones on average."}, "notes": ["The remaining notes are on the crystal's structure and ground state.", "The gap in r²SCAN is typically 20 to 30% too narrow, by our tests."], "caution": "Some of these results are doubtful; see the notes after them.", "structure": {"cell": {"a": 5.594}, "sites": [["Mg", "3c", 0, 0.5, 0.5], ["Zn", "1a", 0, 0, 0], ["S", "4e", 0.2437, 0.2437, 0.2437]], "relaxed_in": "r²SCAN", "starting_structure": "a calculated one from the Alexandria database"}, "values": {"host_band_gap_eV": 4.1, "stable_charges": [2, 0, -1], "further_charges_may_be_stable": true, "transition_levels": [{"charges": "+2/0", "above_valence_band_eV": 2.21, "below_conduction_band_eV": 1.89}, {"charges": "0/-1", "above_valence_band_eV": 3.98, "below_conduction_band_eV": 0.12}]}, "ground_state": {"method": "r²SCAN", "program": "our DFT code", "energy_above_hull_meV_per_atom": 35, "magnetic_order": "none"}, "notes_on_the_results": {"notes": ["Charges from +2 to −2 were calculated, in a supercell of 48 atoms whose images lie 9.7 Å apart. There, at one mean-value k-point, away from Γ, VASP relaxed 13 defect structures with PBEsol, and then, with r²SCAN, the best at each charge that the defect held. A relaxation stops, often at its first step in the second functional, once it is predicted to gain under 4 meV more in the first or 8 meV in the second, and that gain is counted. One that runs out of steps may have up to 50 meV left. The size correction (after Kumagai and Oba) uses a static permittivity of 6.8.", "VASP then ran HSE06 on five of the defect's structures and on the perfect cell, with the atoms held. Those are the states that were stable in r²SCAN or might become so, and the hybrid hasn't tested any other charge. The valence-band top is the perfect cell's highest level, moved by r²SCAN's step from its k-point to the true top, and the gap of 4.1 eV is HSE06's by our DFT code.", "As the Fermi level rises through the gap, the defect's charge goes from +2 to 0, then −1. (+2/0) lies 2.21 eV above the valence-band top and 1.89 eV below the conduction-band bottom. It takes more than one electron at once, but there the charge +1 lies 0.02 eV higher, so near that a negative U isn't shown. (0/−1) lies 3.98 eV above the valence-band top and 0.12 eV below the conduction-band bottom.", "Counting from the valence-band top, the study from r²SCAN's energies, in the same gap, has (+2/+1) at 2.16 eV; (+1/0) at 2.22 eV; (0/−1) at 3.92 eV.", "At a charge of +2, its nearest Zn (at first 2.36 Å away) moves about 0.65 Å outwards, and its 3 nearest Mg (at first 2.44 Å away) move about 0.6 Å outwards. At a charge of 0, its nearest Zn (at first 2.36 Å away) moves about 0.45 Å inwards, and its 3 nearest Mg (at first 2.44 Å away) move about 0.2 Å inwards. At a charge of −1, with one unpaired electron and 42% of the atoms' spin on one Zn, its nearest Zn (at first 2.36 Å away) moves about 0.45 Å inwards, and its 3 nearest Mg (at first 2.44 Å away) move about 0.35 Å inwards.", "HSE06 often makes so wide a gap too narrow, by a few tenths of an eV or, in the widest, by over 2 eV, so levels may lie further from one edge or both than is given, and one just inside the true gap may be missed."]}, "run_times": {"this_property": ["Our DFT code, r²SCAN single point (8 atoms, 54 k-points): 2 s on 4 vCPUs (AMD EPYC 9R45).", "Our DFT code, HSE06 single point (8 atoms, 32 k-points): 11 s on 16 vCPUs (AMD EPYC).", "Our DFT code, r²SCAN single point with band energies (8 atoms, 108 k-points, bands at 4 k-points): 6 s on 4 vCPUs (AMD EPYC).", "Our DFT code, r²SCAN DFPT Γ-point phonons, permittivity and Born charges with their ground state (8 atoms, 54 k-points, further k-points of its own for the field's response): 38 s on 4 vCPUs (AMD EPYC).", "pydefect, finite-size charge corrections, 18 runs: 2 to 3 s each on 4 vCPUs (AMD EPYC), summing to 44 s.", "Its runs, timed or not, include those on the perfect crystal, and the semilocal search for the defect's structures."]}}